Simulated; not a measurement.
{"formula": "Mn4Fe2Ga3", "space_group": "P-3m1", "property": "optical response and colour of a metal", "method": {"name": "r²SCAN", "program": "dft", "known_error": "In our tests on 21 metals, its reflectance near 633 nm missed the measured one by 4 percentage points in the median, but by 19 to 28 in copper, TiN and AuAl₂, and in an earlier test by 38 in VN."}, "notes": ["The spectrum is that of independent particles, without local fields or spin–orbit coupling. The free electrons' damping isn't calculated, but taken as 0.1 eV. The transitions between bands are smeared by 0.1 eV, and their lifetimes, which would smooth peaks and dips, are left out.", "A reflectance is a flat surface's at normal incidence, and the colour is that of its mirror reflection in daylight. They and ε are means over polarisations. The film is free-standing and has that mean ε, and the sunlight is AM1.5G. The sphere is far smaller than the wavelength, and a value for a range is a mean over photon energy.", "These are the figures of the magnetic order that is given, and can change much with that order. The plasma energy and colour can be far off if the moments are false.", "The lowest plasmon is taken as the first energy at which ε₁ rises through zero with an ε₂ under 2, or under 5 if that zero is sharp. The strongest peak of energy loss can lie far higher. Over 8 eV ε₁ often grazes zero, so the plasmon can be many eV wide, and another zero could have counted. Its energy hasn't been tested against measurement.", "The remaining notes are on the crystal's structure and ground state.", "r²SCAN puts the magnetic metals Cr, Fe and Co too low in energy beside many of their compounds, so one that has been made can seem unstable, most of all where that element is among its competing phases.", "r²SCAN can give a metal moments that are too large, or that the real one lacks, and can choose the wrong order.", "r²SCAN's large moments on Mn made several metals' volumes over 5% too large in our tests."], "values": {"unscreened_plasma_energy_of_free_electrons_eV": 5.5, "least_unscreened_plasma_energy_over_polarisations_eV": 4.93, "polarisation_of_plasmon_and_onset": "across c", "lowest_plasmon_eV": 15.7, "interband_onset_eV": null, "reflectance_percent": {"450 nm": 46, "550 nm": 49, "633 nm": 52, "650 nm": 53}, "permittivity_at_633_nm": {"ε1": -1.7, "ε2": 16}, "interband_ε2": {"0.5 eV": 28, "0.75 eV": 22, "1 eV": 20, "1.25 eV": 18, "1.5 eV": 18, "2 eV": 16, "3 eV": 12, "5 eV": 8.0}, "plasmonic_quality_−ε1/ε2_at_633_nm": 0.1, "colour_CIELAB": {"L*": 76, "a*": 1, "b*": 3, "C*": 3}, "sunlight_absorbed_by_an_opaque_piece_percent": 42, "daylight_through_a_10_nm_film_percent": 30, "width_of_hyperbolic_range_eV": 0.0, "absorption_of_a_small_sphere_in_water_um2_per_um3": {"400 to 700 nm": 18, "700 to 1350 nm": 7.1}, "mean_interband_ε2_from_800_to_2500_nm": 20}, "structure": {"cell": {"a": 4.231, "c": 7.886}, "sites": [["Mn", "2c", 0, 0, 0.3336], ["Mn", "2d", "1/3", "2/3", 0.1094], ["Fe", "2d", "1/3", "2/3", 0.4428], ["Ga", "1a", 0, 0, 0], ["Ga", "2d", "1/3", "2/3", 0.7579]], "relaxed_in": "r²SCAN", "starting_structure": "a calculated one from the Alexandria database"}, "ground_state": {"method": "r²SCAN", "program": "dft", "energy_above_hull_meV_per_atom": 52, "magnetic_order": "ferromagnetic"}, "notes_on_the_results": {"notes": ["The free electrons' plasma energy is 5.50 eV (5.8 across c and 4.9 along c). The plasmon is given for light polarised across c, where the crystal conducts best. That polarisation's ε₁ first rises through zero at 1.91 eV, but with an ε₂ of 16 that is too damped to count as a plasmon. The lowest zero that is sharp, or has little loss, is the plasmon at 15.70 eV.", "For light polarised across c, the ε₂ of the transitions between bands is already over 1 at 0.3 eV, the lowest energy that is looked at, so no onset is given. A clear window, in which it stays under 1 just above the plasmon, is looked for only where the plasmon lies under 5 eV.", "At 633 nm, depending on the polarisation, it reflects 50% across c and 58% along c, a contrast of 8 points.", "The absorption of a small sphere of it in water has no strong, clear peak between 0.5 and 5 eV, but rises to 55 μm² per μm³ by 5 eV. The sphere's plasmon needs ε₁ near −3.5 and a small ε₂.", "From 4.80 eV to 5.01 eV, ε₁ is negative for one polarisation and positive for another, and that is the widest of several such stretches. But to count as hyperbolic it has to be larger in size than ε₂ in both, and no such range is 0.05 eV wide. Within that stretch it comes nearest at 4.92 eV, where ε is −0.11 + 8.3i across c and 0.50 + 8.3i along c."]}, "run_times": {"this_property": ["r²SCAN single point with independent-particle optics (9 atoms, 900 k-points, 69 empty bands, spin-polarised): 44 min on 4 vCPUs (Intel Xeon 6975P-C)."]}}